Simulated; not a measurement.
{"formula": "ZnBe2Cl6", "space_group": "C2/c", "property": "orbital make-up of the electronic states", "method": {"name": "r²SCAN, with Löwdin's projections of the states", "program": "our DFT code", "known_error": "In our tests on 61 crystals, our DFT code and VASP agreed within 0.05 eV on a centre and 1 point on a share nine times in ten, but another choice of orbitals often changes a share by 10 to 60% of itself, and typically moves a centre by 0.1 eV, or by 0.3 for an early metal's d and 0.7 for a metal's p."}, "notes": ["Our DFT code projects the states on free atoms' orbitals, made orthogonal by Löwdin's method, and our own script averages over energy, so counts and shares are approximate.", "A shell's centre is the mean energy of the middle 80% of its filled states, over all its element's atoms, and its marks are the means around their 10% and 90% points. Its count includes its share of the bonds, so a formally empty shell has one too.", "In our tests against measurement (in arXiv:1505.05245 and arXiv:2007.11150), r²SCAN put the d states of Zn and Cd 1.6 to 3.2 eV too high.", "Energies are from the valence-band top, and states are counted down to −17 eV. A shell may have gaps between its marks, so its centre is a mean and needn't be a level. Weight in a distant band can pull a mark far out, and the centre too.", "The shares of the highest filled and the lowest empty state are means over any states that are degenerate with them. Those within 0.3 eV can differ, since a flatter band nearby can outweigh that state.", "The remaining notes are on the crystal's structure and ground state.", "The gap of a halide in r²SCAN is typically 25 to 35% too narrow, by our tests."], "caution": "Some of these results are doubtful; see the notes after them.", "values": {"filled_shells": {"Zn 3d": {"electrons_per_atom": 10.0, "centre_eV": -4.91, "lower_mark_eV": -5.2, "upper_mark_eV": -3.4}, "Cl 3p": {"electrons_per_atom": 5.4, "centre_eV": -1.59, "lower_mark_eV": -4.0, "upper_mark_eV": -0.3}}, "shares_within_0.3_eV_of_the_valence_band_top_percent": {"Cl 3p": 97, "Zn 3d": 2, "the rest": 1}, "shares_within_0.3_eV_of_the_conduction_band_bottom_percent": {"Cl 3p": 16, "the rest": 84}, "shares_of_the_highest_filled_state_percent": {"Cl 3p": 97, "Zn 3d": 2, "the rest": 1}, "shares_of_the_lowest_empty_state_percent": {"Cl 3p": 15, "the rest": 85}}, "structure": {"cell": {"a": 12.336, "b": 12.627, "c": 5.787, "beta": 114.39}, "sites": [["Zn", "4e", 0, 0.2137, 0.25], ["Be", "8f", 0.2205, 0.4226, 0.331], ["Cl", "8f", 0.1064, 0.1064, 0.587], ["Cl", "8f", 0.12, 0.3034, 0.109], ["Cl", "8f", 0.1791, 0.4367, 0.6348]], "relaxed_in": "r²SCAN", "starting_structure": "a calculated one from the Alexandria database"}, "ground_state": {"method": "r²SCAN", "program": "our DFT code", "energy_above_hull_meV_per_atom": 15, "magnetic_order": "none"}, "notes_on_the_results": {"notes": ["The rest of the states lies in shells that aren't named, such as most elements' outer s, or in no orbital, as between the atoms. At the conduction-band bottom it is so large that the named shells are a poor description. Most metals' empty p shells aren't projected on, so their neighbours' counts and shares take in part of that weight."]}, "run_times": {"this_property": ["Our DFT code, r²SCAN single point with density of states (18 atoms, 45 k-points, 539-point k-mesh for the density of states): 33 s on 16 vCPUs (Intel Xeon)."]}}